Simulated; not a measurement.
{"formula": "Sc3GeTe2", "space_group": "C2/c", "property": "band gap", "method": {"name": "HSE06, without phonons or spin–orbit coupling, but for the values that name the coupling", "program": "dft", "known_error": "In our tests HSE06 closed several narrow gaps, of up to 0.3 eV, and an optical one of 0.75 eV. A zero can also be false where the real crystal has a lower symmetry."}, "notes": ["The calculation keeps the crystal's symmetry, so it could miss a gap that needs orbitals or charges to order, or atoms to pair."], "structure": {"cell": {"a": 7.136, "b": 12.201, "c": 7.039, "beta": 109.74}, "sites": [["Sc", "4c", 0.25, 0.25, 0], ["Sc", "8f", 0.2117, 0.072, 0.4942], ["Ge", "4e", 0, 0.9099, 0.25], ["Te", "4e", 0, 0.2587, 0.25], ["Te", "4e", 0, 0.5808, 0.25]], "relaxed_in": "r²SCAN", "starting_structure": "a calculated one from the Alexandria database"}, "values": {"band_gap_eV": 0.0, "band_gap_with_spin_orbit_eV": 0.0}, "ground_state": {"method": "r²SCAN", "program": "dft", "energy_above_hull_meV_per_atom": 18, "band_gap_eV": 0.0, "band_gap_with_spin_orbit_eV": 0.0, "magnetic_order": "none"}, "notes_on_the_results": {"notes": ["When HSE06 is made self-consistent with spin–orbit coupling, there is still no gap.", "The remaining notes are on the crystal's structure and ground state.", "The crystal lies 18 meV per atom above another structure of this formula, one from Alexandria in space group Fddd."]}, "run_times": {"this_property": ["HSE06 single point with band energies (12 atoms, 4×4×4 k-mesh, bands at 5 k-points): 4.7 min on 16 vCPUs (AMD EPYC).", "r²SCAN+SOC single point with band energies (12 atoms, 96 k-points, with a search for the band edges over many further k-points): 19 s on 16 vCPUs (AMD EPYC).", "HSE06+SOC single point with band energies (12 atoms, 4×4×4 k-mesh, bands at 4 k-points): 27 min on 32 vCPUs (AMD EPYC).", "Together these used 16 vCPU-hours."]}}